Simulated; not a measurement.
{"formula": "Na5SbS4Cl2", "space_group": "Amm2", "property": "effective masses", "method": {"name": "r²SCAN+rVV10 without spin–orbit coupling or phonons, as the bare bands' conductivity masses, averaged over each edge's carriers at 300 K", "program": "The DFT code and BoltzTraP2 26.3.1", "known_error": "In our tests against HSE06 with spin–orbit coupling, r²SCAN's mean masses were 8% off for the electrons of 12 semiconductors and 13% off for the holes of nine, which were mostly too light."}, "notes": ["A carrier's mass is the harmonic mean over directions.", "The distance to the next band is the least at one k-point, among the states within 0.1 eV of the edge.", "Coordinates of k are in the reciprocal axes of the conventional cell.", "The remaining notes are on the crystal's structure and ground state.", "The gap in r²SCAN+rVV10 is typically 20 to 30% too narrow, by our tests."], "values": {"electron_mass_mₑ": 1.3, "electron_masses_by_direction_mₑ": {"along a": 0.7, "along b": 1.9, "along c": 3.4}, "electron_density_of_states_mass_mₑ": 1.5, "effective_density_of_conduction_states_at_300_K_per_cm3": 4.7e+19, "conduction_bottom_at": "Γ", "distance_to_the_next_conduction_band_eV": 1.84, "hole_mass_mₑ": 2.3, "hole_masses_by_direction_mₑ": {"along b": 1.1, "along c": 2.9, "along a": 22}, "hole_density_of_states_mass_mₑ": 3.0, "effective_density_of_valence_states_at_300_K_per_cm3": 1.3e+20, "valence_top_at": "zone-boundary point k = (0.5, 1, 0)", "distance_to_the_next_valence_band_eV": 0.22}, "structure": {"cell": {"a": 8.067, "b": 11.135, "c": 6.727}, "sites": [["Na", "2a", 0, 0, 0], ["Na", "8f", 0.2502, 0.1954, 0.4829], ["Sb", "2b", 0.5, 0, 0.9597], ["S", "4c", 0.2658, 0, 0.7547], ["S", "4e", 0.5, 0.1687, 0.1686], ["Cl", "4d", 0, 0.1937, 0.2184]], "relaxed_in": "r²SCAN+rVV10", "starting_structure": "a calculated one, made by putting other elements into a structure from the Materials Project or the Crystallography Open Database and relaxing it with the learned potential PET-OMat"}, "ground_state": {"method": "r²SCAN+rVV10", "program": "dft", "energy_above_hull_meV_per_atom": 33, "magnetic_order": "none"}, "run_times": {"this_property": ["r²SCAN+rVV10 single point with band energies, 5 runs (12 atoms, 36 k-points): from 5 s (bands at 40 k-points) to 31 s (bands at 320 k-points) on 16 vCPUs, summing to 1.8 min.", "BoltzTraP2, band interpolation and Boltzmann transport (12 atoms, 4 bands, 478 irreducible k-points): 4 s on 4 vCPUs (Intel Xeon).", "Together these used 28 vCPU-minutes."]}}